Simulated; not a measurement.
{"formula": "PrScO3", "space_group": "Pnma", "property": "the electronic and static permittivities, Born charges and optical vibrations at Γ", "method": {"name": "the dielectric response, starting from the crystal as relaxed in PBE0", "program": "our DFT code", "run_in": "PBE0", "by_quantity": ["birefringence: PBE0, of the electrons alone, at long wavelengths; in size", "refractive index: PBE0, of the electrons alone, at long wavelengths"], "in_general": "Perturbation theory gives the electronic permittivity and, except in most magnets, the Born charges. Where it can't take the ground state's functional, another stands in. Harmonic vibrations give the ions' part. Against measurements, r²SCAN's electronic permittivity was typically 5% off (HSE06's 2%), at worst 31% high or 66% low, and the top frequency 3%. Across 120 crystals, r²SCAN's static permittivity was typically 4% off below 20, and 21% above. Our DFT code gives the electrons' response and force constants. A repeat uses VASP. Our own scripts take slopes where runs give only forces or Berry phases, impose symmetry and sum rules, find the modes, and apply Gonze and Lee's formulas.", "caveats": ["Our DFT code calculated the response to a field and the vibrations at Γ by perturbation theory in PBE0, for the relaxed crystal. The force constants come from a coarser k-mesh than usual, and are corrected by the change that r²SCAN shows between the two. The field's k-mesh was a little too coarse. So the response is corrected by two thirds of the change that r²SCAN shows from that mesh to a converged one, since HSE06's electronic permittivity changed by about that share in our tests.", "Our PAW files hold the 4f electrons of Pr in the core, as those of a trivalent ion, so its 4f moments and levels are left out unless a method treats that shell by name."]}, "structure": {"cell": {"a": 5.805, "b": 8.041, "c": 5.608}, "sites": [["Pr", "4c", 0.0534, 0.25, 0.4853], ["Sc", "4a", 0, 0, 0], ["O", "4c", 0.4624, 0.25, 0.6037], ["O", "8d", 0.2023, 0.5552, 0.7017]], "relaxed_in": "PBE0", "starting_structure": "a measured one from the Crystallography Open Database"}, "values": {"electronic_permittivity": 4.25, "static_permittivity": 23.1, "refractive_index": 2.061, "birefringence": 0.046, "lowest_optical_vibration_at_Γ_in_cm⁻¹": 93, "highest_vibration_at_Γ_without_the_longitudinal_shift_in_cm⁻¹": 676, "highest_vibration_at_Γ_with_the_longitudinal_shift_in_cm⁻¹": 676}, "notes_on_the_results": {"notes": ["Our DFT code calculated the response to a field and the vibrations at Γ by perturbation theory in PBE0, for the relaxed crystal. The force constants come from a coarser k-mesh than usual, and are corrected by the change that r²SCAN shows between the two. The field's k-mesh was a little too coarse. So the response is corrected by two thirds of the change that r²SCAN shows from that mesh to a converged one, since HSE06's electronic permittivity changed by about that share in our tests. Uncorrected, its mean is 4.22.", "Electronic permittivity ε∞, with the ions held: 4.28 along a, 4.14 along b and 4.33 along c, with a mean of 4.25. Well below the gap and above the vibrations, the mean gives a refractive index of 2.061, and the birefringence is 0.046.", "Born charges in e, as means over directions: Pr +3.96, Sc +3.89, O1 −2.63 (principal values −3.08, −2.82 and −2.00), O2 −2.61 (principal values −3.21, −2.44 and −2.18).", "Static permittivity, with the ions free and the cell held: 21.2 along a, 23.7 along b and 24.5 along c, with a mean of 23.1. Of the 18.9 that the ions add to the mean, 3.55 comes from the vibration at 150 cm⁻¹ (kinetic energy 64% O, 23% Pr and 13% Sc), 3.54 from that at 171 cm⁻¹ (54% O, 31% Pr and 15% Sc) and 2.13 from that at 196 cm⁻¹ (39% O, 37% Pr and 24% Sc). The lowest vibration that adds 0.1 or more is at 108 cm⁻¹ (82% Pr and 13% Sc), and adds 0.20. The polar vibrations' mean frequency, weighted by what each adds and taken over inverse squares, is 204 cm⁻¹.", "Optical vibrations at Γ, without the longitudinal shift, run from 93 to 676 cm⁻¹, and number 57. The lowest one's kinetic energy is 84% Pr and 11% O, and the highest one's 100% O. With the field that a long polar wave brings, the polar vibrations reach 665 cm⁻¹ at most, so the highest frequency is still the 676 of one that isn't polar."]}, "run_times": {"this_calculation": ["Our DFT code, PBE0 DFPT Γ-point phonons with their ground state (20 atoms, 18 k-points): 12 min on 16 vCPUs (AMD EPYC).", "Our DFT code, r²SCAN DFPT Γ-point phonons with their ground state, 2 runs (20 atoms): 72 s (18 k-points) and 2.0 min (36 k-points) on 16 vCPUs (AMD EPYC).", "Our DFT code, PBE0 single point (20 atoms, 12 k-points): 40 s on 16 vCPUs (Intel Xeon).", "Our DFT code, PBE0 DFPT permittivity and Born charges with their ground state (20 atoms, 12 k-points): 2.7 min on 16 vCPUs (AMD EPYC).", "Our DFT code, r²SCAN DFPT permittivity and Born charges with their ground state (20 atoms, 12 k-points): 3.3 min on 4 vCPUs (Intel Xeon).", "Our DFT code, r²SCAN DFPT permittivity and Born charges with their ground state (20 atoms, 36 k-points, 144-point k-mesh for the field's response in a reduced basis): 79 s on 16 vCPUs (AMD EPYC).", "Together these used 5.6 vCPU-hours."]}}